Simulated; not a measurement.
{"formula": "Li2SnTeO6", "space_group": "Pnn2", "property": "effective masses", "method": {"name": "r²SCAN without spin–orbit coupling or phonons, as the bare bands' conductivity masses, averaged over each edge's carriers at 300 K", "program": "The DFT code and BoltzTraP2 26.3.1", "known_error": "In our tests against HSE06 with spin–orbit coupling, r²SCAN's mean masses were 8% off for the electrons of 12 semiconductors and 13% off for the holes of nine, which were mostly too light."}, "notes": ["A carrier's mass is the harmonic mean over directions.", "The distance to the next band is the least at one k-point, among the states within 0.1 eV of the edge.", "The remaining notes are on the crystal's structure and ground state.", "The gap in r²SCAN is typically 20 to 30% too narrow, by our tests."], "caution": "The crystal's structure or ground state is in some doubt; see the notes after the results.", "structure": {"cell": {"a": 4.915, "b": 5.208, "c": 8.541}, "sites": [["Li", "2a", 0, 0, 0], ["Li", "2b", 0, 0.5, 0.3814], ["Sn", "2a", 0, 0, 0.5929], ["Te", "2b", 0, 0.5, 0.7837], ["O", "4c", 0.208, 0.1886, 0.7765], ["O", "4c", 0.2069, 0.6615, 0.6152], ["O", "4c", 0.266, 0.1601, 0.4362]], "relaxed_in": "r²SCAN", "starting_structure": "a measured one from the Crystallography Open Database"}, "values": {"electron_mass_mₑ": 0.46, "electron_masses_by_direction_mₑ": {"along c": 0.4, "along b": 0.43, "along a": 0.59}, "electron_density_of_states_mass_mₑ": 0.46, "effective_density_of_conduction_states_at_300_K_per_cm3": 7.7e+18, "conduction_bottom_at": "Γ", "distance_to_the_next_conduction_band_eV": 1.59, "hole_mass_mₑ": 2.8, "hole_masses_by_direction_mₑ": {"along c": 1.3, "along a": 5.2, "along b": 9.0}, "hole_density_of_states_mass_mₑ": 3.8, "effective_density_of_valence_states_at_300_K_per_cm3": 1.8e+20, "valence_top_at": "Γ", "distance_to_the_next_valence_band_eV": 0.1}, "ground_state": {"method": "r²SCAN", "program": "dft", "energy_above_hull_meV_per_atom": 0, "magnetic_order": "none"}, "notes_on_the_results": {"notes": ["The remaining notes are on the crystal's structure and ground state.", "The crystal's relaxation moved far from the starting structure."]}, "run_times": {"this_property": ["r²SCAN single point with band energies, 5 runs (20 atoms, 48 k-points): from 9 s (bands at 52 k-points) to 31 s (bands at 320 k-points) on 16 vCPUs (AMD EPYC), summing to 1.9 min.", "r²SCAN single point with band energies (20 atoms, 48 k-points, bands at 33 k-points): 21 s on 4 vCPUs (AMD EPYC).", "BoltzTraP2, band interpolation and Boltzmann transport (20 atoms, 5 bands, 503 irreducible k-points): 17 s on 4 vCPUs (AMD EPYC).", "Together these used 32 vCPU-minutes."]}}